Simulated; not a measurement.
{"formula": "CuCo3(PO4)4", "space_group": "Pm", "property": "magnetic ground state among collinear orders", "method": {"name": "r²SCAN", "program": "dft", "known_error": "On insulators without a U in our tests, it told rightly whether a magnet has a net moment or is an antiferromagnet in 124 of 135, missed measured ordered moments by 0.4 μB on average, and gave an order to 9 of 22 that really have none. Its competing phases and elements may have used any of our builds. Put on one zero, their energies agreed within 0.13 meV per atom in nine of ten, but about one magnetic run in fifty ended in another state."}, "notes": ["The moments are spins alone, and a site's is that within a sphere whose radius is about 0.4 of its atom's shortest bond.", "A label such as Co1 counts that element's sites, in the structure's order.", "r²SCAN binds monovalent Cu in oxides too weakly against divalent Cu and the metal, by about 0.1 eV for each Cu atom in our test against measurement. So it makes Cu₂O unstable against CuO and Cu, though the real one is stable."], "caution": "Some of these results are doubtful; see the notes after them.", "structure": {"cell": {"a": 4.781, "b": 5.829, "c": 9.772, "beta": 93.13}, "sites": [["Cu", "1a", -0.0228, 0, 0.0073], ["Co", "1a", 0.2949, 0, 0.529], ["Co", "1b", 0.4158, 0.5, 0.0946], ["Co", "1b", 0.8149, 0.5, 0.5815], ["P", "1a", 0.4561, 0, 0.2102], ["P", "1a", 0.7631, 0, 0.7081], ["P", "1b", 0.2499, 0.5, 0.4028], ["P", "1b", 0.9313, 0.5, 0.9064], ["O", "1a", 0.0751, 0, 0.6889], ["O", "1a", 0.1359, 0, 0.1797], ["O", "1a", 0.5049, 0, 0.3654], ["O", "1a", 0.7198, 0, 0.8631], ["O", "1b", 0.1765, 0.5, 0.2512], ["O", "1b", 0.5684, 0.5, 0.4299], ["O", "1b", 0.6229, 0.5, 0.9257], ["O", "1b", 0.9915, 0.5, 0.7531], ["O", "2c", 0.0986, 0.3012, 0.98], ["O", "2c", 0.1115, 0.2943, 0.4779], ["O", "2c", 0.5867, 0.2138, 0.145], ["O", "2c", 0.6028, 0.2038, 0.6376]], "relaxed_in": "r²SCAN", "starting_structure": "a calculated one from the Alexandria database"}, "values": {"magnetic_order": "antiferromagnetic", "kind_of_order_is_decided_in_this_method": true, "net_moment_μB_per_formula_unit": 0.0, "site_moments_μB": {"Cu": [0.05, -0.05], "Co1": [2.95, -2.95], "Co2": [2.92, -2.92], "Co3": [2.86, -2.86], "O1": [0.08, -0.08], "O3": [0.1, -0.1], "O5": [0.09, -0.09], "O6": [0.16, -0.16], "O7": [0.06, -0.06], "O8": [0.17, -0.17], "O9": [0.04, -0.04], "O10": [0.14, -0.14, 0.06, -0.06], "O11": [0.14, -0.14], "O12": [0.13, -0.13, 0.03, -0.03]}, "list_of_orders": [{"order": "the ground state's order (spins opposed in half of the Co1–Co3 pairs at 3.77 Å, half at 3.85 Å, all of the Co1–Co1 pairs at 4.79 Å, none of the Co2–Co3 pairs at 5.01 Å and all at 5.47 Å)", "energy_meV_per_magnetic_atom": -54}, {"order": "spins opposed in half of the Co1–Co3 pairs at 3.77 Å, half at 3.85 Å, all of the Co1–Co1 pairs at 4.79 Å, all of the Co2–Co3 pairs at 5.01 Å and all at 5.47 Å", "energy_meV_per_magnetic_atom": -53}, {"order": "spins opposed in all of the Co1–Co3 pairs at 3.77 Å, all at 3.85 Å, none of the Co1–Co1 pairs at 4.79 Å, none of the Co2–Co3 pairs at 5.01 Å and all at 5.47 Å", "energy_meV_per_magnetic_atom": -53}, {"order": "parallel spins", "energy_meV_per_magnetic_atom": 0}]}, "ground_state": {"method": "r²SCAN", "program": "dft", "energy_above_hull_meV_per_atom": 57}, "notes_on_the_results": {"notes": ["By their coarse meshes of k-points, the list's energies can be several meV off.", "The crystal's relaxation moved far from the starting structure.", "Spins are opposed in half of the Co1–Co3 pairs at 3.76 Å and in half at 3.85 Å. The spins form alternating (1 1 −1) layers, 3.5 Å apart.", "This is the lowest state found from 25 collinear starts. The list's distances and energies, per Co, are from rougher runs with fewer k-points, on the structure relaxed from parallel spins. With the two compared states relaxed and with the full k-points, this state lies 56 meV per Co below parallel spins. The list leaves out further states, from −52 up.", "In its magnetic order, a distortion shifts atoms by up to 0.02 Å, which is averaged out in the structure that is given.", "Without a U, the gap in r²SCAN of a compound with moments on an open d shell can be several times too narrow."]}}